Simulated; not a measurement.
{"formula": "Ba2GeTe2S2", "space_group": "P2_1/m", "property": "Seebeck coefficient against doping and temperature", "of": {"carriers": "holes"}, "method": {"name": "Boltzmann equation at a constant relaxation time, on r²SCAN's bands with spin–orbit coupling and without rVV10", "program": "The DFT code and BoltzTraP2 26.3.1", "known_error": "In our only tests with gaps over 1 eV in r²SCAN, on three oxides and TiCoSb, whose gaps reach 2.2 eV, it fell short of all 14 measured coefficients, typically by a third. Our checks add no k-points between the lines that a note describes, so a value can occasionally be off by several times what they show, above all where many bands cross near an edge, as in a supercell."}, "notes": ["Each mass is that of one parabolic band with as many holes and the same conductivity or Seebeck coefficient.", "The values without an axis are for grains of all orientations side by side. In so low a symmetry the axes are the conductivity's principal ones, which are found anew at each doping and temperature.", "While one sign of carrier conducts, the coefficient depends on how the relaxation time changes with energy, and not on its length. The second set of values has scattering in proportion to the density of states, which in doped crystals missed measurements by more, nearly always falling short, and sometimes had the wrong sign.", "The highest power factor is sought among the dopings of 10¹⁷ to 10²¹ per cm³ that give the coefficient the carriers' own sign, and leave the Fermi level within 0.5 eV of the gap.", "Doping only moves the Fermi level in the static crystal's bands, which is crude at 10²¹ per cm³. Phonon drag and polarons are left out, and whether the crystal can be so doped or so heated isn't calculated.", "The remaining notes are on the crystal's structure and ground state.", "Without spin–orbit coupling, a narrow gap in r²SCAN+rVV10 of a compound of Sb, Te, Hg or Tl can be too wide as well as too narrow.", "With spin–orbit coupling a gap in r²SCAN+rVV10 is usually too narrow, so it needn't be nearer the real one than the gap without."], "caution": "Some of these results are doubtful; see the notes after them.", "structure": {"cell": {"a": 7.319, "b": 7.034, "c": 9.111, "beta": 108.2}, "sites": [["Ba", "2e", 0.2117, 0.25, 0.0529], ["Ba", "2e", 0.2097, 0.25, 0.5521], ["Ge", "2e", 0.7841, 0.25, 0.1963], ["Te", "2e", 0.6121, 0.25, 0.4032], ["Te", "2e", 0.6139, 0.25, 0.9036], ["S", "4f", 0.0144, 0.504, 0.7519]], "relaxed_in": "r²SCAN+rVV10", "starting_structure": "a calculated one from the Open Quantum Materials Database"}, "values": {"net_doping_per_cm3": [1e+18, 1e+19, 1e+20, 1e+21], "seebeck_coefficient_microvolt_per_K": {"300 K": [433, 242, 92, 20], "600 K": [536, 340, 162, 44], "900 K": [575, 400, 213, 70]}, "seebeck_coefficient_with_scattering_by_density_of_states_microvolt_per_K": {"300 K": [373, 184, 44, -12], "600 K": [466, 270, 95, -9], "900 K": [506, 326, 139, 1]}, "seebeck_coefficient_by_axis_microvolt_per_K": {"best conducting": {"300 K": [434, 243, 92, 34], "600 K": [538, 343, 166, 55], "900 K": [598, 407, 220, 76]}, "second": {"300 K": [432, 241, 93, -11], "600 K": [534, 338, 159, 21], "900 K": [513, 394, 206, 65]}, "third": {"300 K": [430, 239, 89, -12], "600 K": [528, 332, 152, 10], "900 K": [570, 384, 195, 41]}}, "conductivity_over_relaxation_time_1e18_per_ohm_m_s": {"300 K": [0.047, 0.46, 3.9, 19], "600 K": [0.038, 0.38, 3.4, 18], "900 K": [0.031, 0.3, 2.8, 16]}, "conductivity_over_relaxation_time_by_axis_1e18_per_ohm_m_s": {"best conducting": {"300 K": [0.084, 0.82, 7.0, 40], "600 K": [0.07, 0.69, 6.2, 38], "900 K": [0.058, 0.57, 5.3, 34]}, "second": {"300 K": [0.031, 0.3, 2.5, 11], "600 K": [0.025, 0.25, 2.2, 9.6], "900 K": [0.021, 0.2, 1.8, 9.1]}, "third": {"300 K": [0.025, 0.24, 2.0, 7.0], "600 K": [0.02, 0.19, 1.7, 6.4], "900 K": [0.015, 0.15, 1.3, 5.8]}}, "undoped_seebeck_coefficient_microvolt_per_K": {"600 K": -159, "900 K": -171}, "undoped_seebeck_coefficient_with_scattering_by_density_of_states_microvolt_per_K": {"600 K": -16, "900 K": -70}, "undoped_seebeck_coefficient_by_axis_microvolt_per_K": {"best conducting": {"600 K": -734, "900 K": -578}, "second": {"600 K": 594, "900 K": 414}, "third": {"600 K": 202, "900 K": 117}}, "undoped_conductivity_over_relaxation_time_1e18_per_ohm_m_s": {"600 K": 0.00012, "900 K": 0.0075}, "undoped_conductivity_over_relaxation_time_by_axis_1e18_per_ohm_m_s": {"best conducting": {"600 K": 0.0002, "900 K": 0.012}, "second": {"600 K": 0.00013, "900 K": 0.0074}, "third": {"600 K": 4.7e-05, "900 K": 0.0025}}, "undoped_carriers_of_each_sign_per_cm3": {"600 K": 1400000000000000.0, "900 K": 9.8e+16}, "fermi_level_below_the_valence_band_top_eV": {"300 K": [-0.06, 0.0, 0.11, 0.35], "600 K": [-0.19, -0.07, 0.08, 0.33], "900 K": [-0.35, -0.17, 0.02, 0.31]}, "conductivity_mass_in_electron_masses": {"300 K": [0.6, 0.62, 0.73, 1.5], "600 K": [0.74, 0.75, 0.84, 1.6], "900 K": [0.92, 0.93, 1.0, 1.7]}, "seebeck_mass_in_electron_masses": {"300 K": [0.62, 0.63, 0.7, 0.67], "600 K": [0.69, 0.7, 0.74, 0.73], "900 K": [0.75, 0.75, 0.77, 0.8]}, "highest_power_factor_over_relaxation_time_1e10_W_per_m_K2_s": {"300 K": 3.4, "600 K": 8.9, "900 K": 14}, "doping_at_that_power_factor_per_cm3": {"300 K": 5e+19, "600 K": 1e+20, "900 K": 2e+20}, "seebeck_coefficient_at_that_power_factor_microvolt_per_K": {"300 K": 130, "600 K": 145, "900 K": 161}, "gap_of_these_bands_eV": 1.08}, "ground_state": {"method": "r²SCAN+rVV10", "program": "dft", "energy_above_hull_meV_per_atom": 0, "magnetic_order": "none"}, "notes_on_the_results": {"notes": ["The undoped crystal's own electrons and holes change the coefficient by 10 μV/K or more up to 10¹⁸ per cm³ at 900 K, and the second set's often at heavier doping and lower temperature too. Those values hang on the gap, and on giving electrons and holes the same relaxation time. r²SCAN usually makes a gap too narrow. HSE06 gives these bands a gap of 1.49 eV.", "The bands have a gap of 1.08 eV, against a gap of 1.18 eV without spin–orbit coupling.", "Within 0.3 eV of their top, the valence bands have maxima at Γ (one valley).", "The sums count the calculated bands' states within 1.2 eV of the band edges, with BoltzTraP2's limit on the Fermi function's argument (fd._FD_XMAX) set to 60. For the second set, our script finds the mean squared velocity at each energy in bins of 0.005 meV, on up to eight randomly shifted k-meshes.", "BoltzTraP2 interpolated the bands from 1,082 k-points that symmetry leaves distinct, and misses further points near the edges by about 1 meV. The crystal's lattice planes lie up to 8.7 Å apart, so each k-point near a band edge was put on a line of 12 across the zone, at right angles to those planes. As a check, the sums were repeated with lines of half as many, and with a Fourier series that is smoother from one line to the next, each time with other random shifts. That changes the given tables of Seebeck coefficients and conductivities by 1% or less, with a coefficient's size taken as at least 86 μV/K and at most 500.", "The undoped values hang on the gap, and the coefficient above all on the assumption that electrons and holes have the same relaxation time. At 600 and 900 K they hold only for a perfect crystal, since a real one's defects can outnumber so few carriers. At 300 K so few carriers cross the gap that they aren't given."]}, "run_times": {"this_property": ["r²SCAN single point (14 atoms, 24 k-points): 14 s on 4 vCPUs (AMD EPYC).", "r²SCAN single point (14 atoms, 90 k-points): 10 s on 16 vCPUs (AMD EPYC).", "r²SCAN single point with band energies (14 atoms, 24 k-points, bands at 76 k-points): 15 s on 16 vCPUs (AMD EPYC).", "r²SCAN single point with band energies (14 atoms, 24 k-points, bands at 21 k-points): 22 s on 4 vCPUs (AMD EPYC).", "r²SCAN+SOC single point with band energies, 3 runs (14 atoms, 24 k-points): from 19 s (bands at 32 k-points) to 3.5 min (bands at 129 k-points) on 16 vCPUs, summing to 6.9 min.", "r²SCAN+SOC single point with band energies, 4 runs (14 atoms, 24 k-points): from 96 s to 2.8 min (both of those: bands at 193 k-points) on 16 vCPUs (Intel Xeon), summing to 9.2 min.", "BoltzTraP2, band interpolation and Boltzmann transport, 3 runs (14 atoms, 9 bands): from 12 s (925 irreducible k-points) to 16 s (1,082 irreducible k-points) on 4 vCPUs (AMD EPYC), summing to 41 s.", "BoltzTraP2, band interpolation and search for valleys (14 atoms, 9 bands, 318 irreducible k-points): 3 s on 4 vCPUs (AMD EPYC).", "Together these used 4.5 vCPU-hours."]}}